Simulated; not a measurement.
{"formula": "Mn2Au6Al", "space_group": "P4_2/mnm", "property": "orbital make-up of the electronic states", "method": {"name": "r²SCAN, with Löwdin's projections of the states", "program": "our DFT code", "known_error": "In our tests on 61 crystals, our DFT code and VASP agreed within 0.05 eV on a centre and 1 point on a share nine times in ten, but another choice of orbitals often changes a share by 10 to 60% of itself, and typically moves a centre by 0.1 eV, or by 0.3 for an early metal's d and 0.7 for a metal's p."}, "notes": ["Our DFT code projects the states on free atoms' orbitals, made orthogonal by Löwdin's method, and our own script averages over energy, so counts and shares are approximate.", "A shell's centre is the mean energy of the middle 80% of its filled states, over all its element's atoms, and its marks are the means around their 10% and 90% points. Its count includes its share of the bonds, so a formally empty shell has one too.", "Energies are from the Fermi level, and states are counted down to −12 eV, or −17 for Al 3p. A shell may have gaps between its marks, so its centre is a mean and needn't be a level. Weight in a distant band can pull a mark far out, and the centre too.", "Densities of states are of both spins, and are converged to about 5%, except beside narrow peaks and in dips. Those at the Fermi level are averaged over about 0.1 eV, so beside a steep edge they take in its tail.", "These states are calculated without spin–orbit coupling, which would split Au 5d.", "The remaining notes are on the crystal's structure and ground state.", "r²SCAN can give a metal moments that are too large, or that the real one lacks, and can choose the wrong order."], "caution": "Some of these results are doubtful; see the notes after them.", "values": {"filled_shells": {"Mn 3d": {"electrons_per_atom": 5.5, "centre_eV": -3.62, "lower_mark_eV": -5.8, "upper_mark_eV": -2.0}, "Au 5d": {"electrons_per_atom": 9.7, "centre_eV": -5.1, "lower_mark_eV": -6.8, "upper_mark_eV": -3.2}, "Al 3p": {"electrons_per_atom": 2.7, "centre_eV": -4.63, "lower_mark_eV": -7.9, "upper_mark_eV": -0.8}}, "states_at_the_fermi_level_per_eV_per_atom": 0.25, "mean_states_per_eV_per_atom_in_ranges_from_the_fermi_level": {"−1.5 to 0 eV": 0.29, "−0.3 to 0 eV": 0.24, "0 to 0.3 eV": 0.29, "0 to 1.5 eV": 0.41}, "shares_at_the_fermi_level_percent": {"Mn 3d": 22, "Au 5d": 15, "Al 3p": 15, "the rest": 48}, "states_at_the_fermi_level_per_eV_per_atom_of_its_element": {"Mn 3d": 0.24, "Au 5d": 0.057, "Al 3p": 0.33}}, "structure": {"cell": {"a": 8.334, "c": 4.318}, "sites": [["Mn", "4f", 0.3019, 0.3019, 0], ["Au", "4g", 0.3709, 0.6291, 0], ["Au", "8i", 0.0268, 0.6768, 0], ["Al", "2a", 0, 0, 0]], "relaxed_in": "r²SCAN", "starting_structure": "a calculated one from the Alexandria database"}, "ground_state": {"method": "r²SCAN", "program": "our DFT code", "energy_above_hull_meV_per_atom": 8, "magnetic_order": "antiferromagnetic"}, "notes_on_the_results": {"notes": ["Within 1.5 eV of the Fermi level the density of states, per eV and atom and averaged over about 0.1 eV, is highest (0.67) at the upper end of that range. Within 1.5 eV of the Fermi level it is lowest (0.23) at −0.15 eV.", "The rest of the states lies in shells that aren't named, such as most elements' outer s, or in no orbital, as between the atoms. At the Fermi level it is so large that the named shells are a poor description. Most metals' empty p shells aren't projected on, so their neighbours' counts and shares take in part of that weight."]}, "run_times": {"this_property": ["Our DFT code, r²SCAN single point with density of states (36 atoms, 72 k-points, 540-point k-mesh for the density of states, spin-polarised): 5.1 min on 16 vCPUs (AMD EPYC)."]}}